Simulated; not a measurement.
{"formula": "Ba2Pd3PtSb4", "space_group": "P-4m2", "property": "optical response and colour of a metal", "method": {"name": "r²SCAN", "program": "dft", "known_error": "In our tests on 21 metals, its reflectance near 633 nm missed the measured one by 4 percentage points in the median, but by 19 to 28 in copper, TiN and AuAl₂, and in an earlier test by 38 in VN."}, "notes": ["The spectrum is that of independent particles, without local fields or spin–orbit coupling. The free electrons' damping isn't calculated, but taken as 0.1 eV. The transitions between bands are smeared by 0.1 eV, and their lifetimes, which would smooth peaks and dips, are left out.", "A reflectance is a flat surface's at normal incidence, and the colour is that of its mirror reflection in daylight. They and ε are means over polarisations. The film is free-standing and has that mean ε, and the sunlight is AM1.5G. The sphere is far smaller than the wavelength, and a value for a range is a mean over photon energy. The dip is the lowest clear local minimum from 390 to 750 nm, and its place is only rough.", "The lowest plasmon is taken as the first energy at which ε₁ rises through zero with an ε₂ under 2, or under 5 if that zero is sharp. The strongest peak of energy loss can lie far higher. Over 8 eV ε₁ often grazes zero, so the plasmon can be many eV wide, and another zero could have counted. Its energy hasn't been tested against measurement."], "values": {"unscreened_plasma_energy_of_free_electrons_eV": 4.07, "least_unscreened_plasma_energy_over_polarisations_eV": 1.56, "polarisation_of_plasmon_and_onset": "across c", "lowest_plasmon_eV": 11.95, "interband_onset_eV": null, "reflectance_percent": {"450 nm": 33, "550 nm": 38, "633 nm": 50, "650 nm": 51}, "permittivity_at_633_nm": {"ε1": -3.4, "ε2": 9.2}, "dip_in_reflectance": {"wavelength_nm": 520, "reflectance_percent": 31}, "interband_ε2": {"0.5 eV": 56, "0.75 eV": 38, "1 eV": 28, "1.25 eV": 19, "1.5 eV": 11, "2 eV": 8.6, "3 eV": 8.2, "5 eV": 7.7}, "plasmonic_quality_−ε1/ε2_at_633_nm": 0.37, "colour_CIELAB": {"L*": 70, "a*": 11, "b*": 9, "C*": 14}, "sunlight_absorbed_by_an_opaque_piece_percent": 43, "daylight_through_a_10_nm_film_percent": 51, "width_of_hyperbolic_range_eV": 0.0, "absorption_of_a_small_sphere_in_water_um2_per_um3": {"400 to 700 nm": 25, "700 to 1350 nm": 7.9}, "mean_interband_ε2_from_800_to_2500_nm": 28}, "structure": {"cell": {"a": 4.776, "c": 10.753}, "sites": [["Ba", "2g", 0, 0.5, 0.2446], ["Pd", "1a", 0, 0, 0], ["Pd", "2g", 0, 0.5, 0.6236], ["Pt", "1b", 0.5, 0.5, 0], ["Sb", "1c", 0.5, 0.5, 0.5], ["Sb", "1d", 0, 0, 0.5], ["Sb", "2g", 0, 0.5, 0.8787]], "relaxed_in": "r²SCAN", "starting_structure": "a calculated one from the Alexandria database"}, "ground_state": {"method": "r²SCAN", "program": "dft", "energy_above_hull_meV_per_atom": 13, "magnetic_order": "none"}, "notes_on_the_results": {"notes": ["The free electrons' plasma energy is 4.07 eV (4.9 across c and 1.6 along c). The plasmon is given for light polarised across c, where the crystal conducts best. That polarisation's ε₁ first rises through zero at 2.28 eV, but with an ε₂ of 6.6 that is too damped to count as a plasmon. The lowest zero that is sharp, or has little loss, is the plasmon at 11.95 eV.", "Up to 8 eV, the mean ε₂ of the transitions between bands has a local peak of 8.2 at 3.1 eV. For light polarised across c, the ε₂ of the transitions between bands is already over 1 at 0.3 eV, the lowest energy that is looked at, so no onset is given. A clear window, in which it stays under 1 just above the plasmon, is looked for only where the plasmon lies under 5 eV.", "At 633 nm, depending on the polarisation, it reflects 49% across c and 52% along c, a contrast of 3 points.", "Between 0.5 and 5 eV, a small sphere of it in water absorbs with its most prominent peak at 2.24 eV, where its cross-section for each volume is 35 μm² per μm³ and ε is −1.9 + 5.0i for the polarisation that absorbs most. By 5 eV that cross-section has risen further, to 48. The sphere's plasmon needs ε₁ near −3.5 and a small ε₂.", "From 6.35 eV to 7.08 eV, ε₁ is negative for one polarisation and positive for another, and that is the widest of several such stretches. But to count as hyperbolic it has to be larger in size than ε₂ in both, and no such range is 0.05 eV wide. Within that stretch it comes nearest at 6.90 eV, where ε is −1.1 + 6.0i across c and 1.1 + 6.0i along c."]}, "run_times": {"this_property": ["r²SCAN single point with independent-particle optics (10 atoms, 256 k-points, 128-point k-mesh for the optics, 177 bands, k·p interpolation between the k-points): 2.9 min on 4 vCPUs (AMD EPYC)."]}}